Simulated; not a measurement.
{"formula": "C5H6N3NaO7", "space_group": "P2_1/m", "property": "spin–orbit splittings at the band edges", "method": {"name": "r²SCAN with spin–orbit coupling", "program": "dft", "known_error": "In our tests on 11 semiconductors with no atom heavier than tellurium, r²SCAN's split-off energies were typically 5% under the measured ones (in Carrier and Wei, arXiv:cond-mat/0403409), while its gaps are usually too narrow, and its spin splittings have had only one test against measurement (Sakano et al., arXiv:1205.3005)."}, "notes": ["The bands, and so the gap, were made self-consistent with spin–orbit coupling, with no atom moved.", "The crystal has an inversion, which with time reversal keeps every level twofold, so no band's spins are split.", "Coordinates of k are in the reciprocal axes of the conventional cell.", "The remaining notes are on the crystal's structure and ground state.", "The gap in r²SCAN+rVV10 is typically 20 to 30% too narrow, by our tests."], "values": {"r²SCAN_gap_without_the_coupling_eV": 2.28, "r²SCAN_gap_with_the_coupling_eV": 2.28, "valence_top_at": "zone-boundary point k = (0.5, 0, 0)", "conduction_bottom_at": "zone-boundary point k = (0.5, 0, −0.5)", "valence_spin_splitting_meV": 0, "valence_spin_splitting_coefficient_α_eV_Å": 0, "conduction_spin_splitting_meV": 0, "conduction_spin_splitting_coefficient_α_eV_Å": 0}, "structure": {"cell": {"a": 3.493, "b": 13.997, "c": 8.88, "beta": 103.92}, "sites": [["Na", "2e", 0.0243, 0.25, 0.3265], ["C", "2e", 0.3023, 0.25, 0.7515], ["C", "4f", 0.194, 0.1689, 0.9878], ["C", "4f", 0.2605, 0.1647, 0.8403], ["O", "2e", 0.3603, 0.25, 0.6191], ["O", "4f", 0.1902, 0.0017, 0.8471], ["O", "4f", 0.4271, 0.6428, 0.6109], ["O", "4f", 0.4175, 0.061, 0.662], ["N", "2e", 0.1612, 0.25, 0.0629], ["N", "4f", 0.2899, 0.0707, 0.7796], ["H", "4f", 0.1724, 0.1027, 0.0484], ["H", "4f", 0.4594, 0.6477, 0.5055], ["H", "4f", 0.419, 0.5748, 0.6311]], "relaxed_in": "r²SCAN+rVV10", "starting_structure": "a measured one from the Crystallography Open Database"}, "ground_state": {"method": "r²SCAN+rVV10", "program": "dft", "energy_above_hull_meV_per_atom": 450, "magnetic_order": "none"}, "notes_on_the_results": {"notes": ["Without the coupling, neither edge is a threefold level that lies clear of the other bands, so no split-off energy is given.", "The remaining notes are on the crystal's structure and ground state.", "Its volume ends 8% smaller than in the measured structure from which it began. The calculation leaves out thermal and zero-point expansion."]}, "run_times": {"this_property": ["r²SCAN single point (44 atoms, 20 k-points): 18 s on 4 vCPUs (AMD EPYC).", "r²SCAN single point (44 atoms, 96 k-points): 21 s on 16 vCPUs (AMD EPYC).", "r²SCAN single point with band energies, 3 runs (44 atoms, 20 k-points): from 7 s (bands at 10 k-points) to 14 s (bands at 64 k-points) on 16 vCPUs (AMD EPYC), summing to 33 s.", "r²SCAN+SOC single point with band energies (44 atoms, 20 k-points, with a search for the band edges over many further k-points): 19 s on 16 vCPUs (AMD EPYC).", "Together these used 21 vCPU-minutes."]}}